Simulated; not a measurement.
{"formula": "LaRhIr", "space_group": "Imma", "property": "phonon-limited electrical resistivity", "method": {"name": "Harmonic phonons and their coupling to the electrons by linear response in r²SCAN, without spin–orbit coupling, and then the Boltzmann equation, whose result our own script scales to the converged plasma energy", "program": "dft", "known_error": "In our tests it gave 0.35 to 1.6 times the measured resistivities of 37 compounds, and typically 0.85 times."}, "notes": ["Rh and Ir are ordered here on sites with like surroundings, over which a real sample may mix them at random. The resistivity is the ordered model's. Scattering by disorder is left out, and can far outweigh the phonons', so the disordered alloy's may be many times higher.", "The mesh of phonons stands for a supercell 13 Å wide. The electrons' smearing of 0.4 eV, with which the phonons were calculated, can hide a weak charge-density wave. For the sums over the Fermi surface, the phonons and their coupling were interpolated onto a much denser mesh.", "The resistivity that is given without an axis is the inverse of the conductivity's mean over directions, the mean free path is a mean too, and the plasma energy a root mean square.", "Spin–orbit coupling is left out, which may matter with Ir.", "In our tests on 20 superconductors, λ in r²SCAN was typically 1.5 times the value inferred from experiment."], "caution": "Some of these results are doubtful; see the notes after them.", "values": {"resistivity_300K_microohm_cm": 38, "resistivity_by_axis_300K_microohm_cm": {"a": 36, "b": 38, "c": 40}, "resistivity_rise_300K_percent_per_K": 0.35, "resistivity_77K_microohm_cm": 7.5, "resistivity_of_8nm_wire_along_best_of_three_axes_300K_microohm_cm": 60, "current_weighted_mean_free_path_300K_nm": 6.5, "drude_lifetime_300K_fs": 13, "electronic_thermal_conductivity_by_wiedemann_franz_300K_W_per_m_K": 19, "plasma_energy_eV": 3.1, "plasma_energy_by_axis_eV": {"a": 3.2, "b": 3.1, "c": 3.0}, "root_mean_square_fermi_speed_1e6_m_per_s": 0.43, "states_of_both_spins_at_fermi_level_per_eV_per_atom": 0.38, "electron_phonon_coupling_lambda": 0.31, "transport_electron_phonon_coupling": 0.32, "phonon_energy_below_which_half_of_the_transport_coupling_lies_meV": 12, "phonon_energy_below_which_half_of_the_resistivity_at_77K_lies_meV": 11}, "structure": {"cell": {"a": 5.406, "b": 5.431, "c": 7.706}, "sites": [["La", "4e", 0, 0.25, 0.6241], ["Rh", "4a", 0, 0, 0], ["Ir", "4c", 0.25, 0.25, 0.25]], "relaxed_in": "r²SCAN", "starting_structure": "a calculated one from the Open Quantum Materials Database"}, "ground_state": {"method": "r²SCAN", "program": "dft", "energy_above_hull_meV_per_atom": 0, "magnetic_order": "none"}, "notes_on_the_results": {"notes": ["A separate calculation in PBEsol, with spin–orbit coupling, gave 66 μΩ cm at 300 K, so either value may be well off.", "The density of states is averaged over much less than 0.1 eV, and a mean over that range differs from it.", "In μΩ cm, the resistivity is 1207 times the transport coupling, λ_tr, over the square of the plasma energy in eV, times 0.98 for how fully 300 K excites the phonons, and times 0.97 for the rest: the current favours the states that scatter least, and the bands change within kT of the Fermi level. The rise with temperature and the value at 77 K are by Ziman's formula, which at 77 K lay 10 to 80% above the full Boltzmann equation in our tests.", "The wire is a square one along a, the best of three directions at right angles, whose walls scatter every electron diffusely. Wires in other directions may differ: in our two tests on cubic metals, they gave up to 7% more in NiAl, and about twice as much in ReO₃.", "The mean free path isn't scaled to the converged plasma energy, and its convergence with the mesh for the Fermi surface wasn't checked. With an eighth of the points on the mesh for the Fermi surface, the resistivity comes out within 1%, and the wire's differs by under 1%. The full mesh's density of states is within 3% of the converged one. The phonons' own mesh wasn't refined. At q = (0, 0.5, 0.5) and q = (0.5, 0, 0.5) in the reciprocal axes of the cell that is given, where a distortion would double the primitive cell, the phonons are merely interpolated, so an instability there could be missed."]}, "run_times": {"this_property": ["r²SCAN single point, 2 runs (6 atoms): 5 s (72 k-points) and 15 s (9×9×9 k-mesh) on 4 vCPUs (Intel Xeon).", "r²SCAN relaxation (6 atoms, 7×7×7 k-mesh, 2 steps): 13 s on 4 vCPUs (Intel Xeon).", "r²SCAN DFPT electron–phonon coupling with its ground state, Boltzmann resistivity and Eliashberg equations (6 atoms, 432 k-points, 16-point q-mesh, 3,456-point fine k- and q-mesh): 64 min on 60 vCPUs (Intel Xeon).", "Together these used 64 vCPU-hours."]}}